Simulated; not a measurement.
{"formula": "Ba2SrZn2Ga2", "space_group": "R-3m", "property": "optical response and colour of a metal", "method": {"name": "r²SCAN+rVV10", "program": "dft", "known_error": "In our tests on 21 metals, its reflectance near 633 nm missed the measured one by 4 percentage points in the median, but by 19 to 28 in copper, TiN and AuAl₂, and in an earlier test by 38 in VN."}, "notes": ["The spectrum is that of independent particles, without local fields or spin–orbit coupling. The free electrons' damping isn't calculated, but taken as 0.1 eV. The transitions between bands are smeared by 0.1 eV, and their lifetimes, which would smooth peaks and dips, are left out.", "Local fields would change ε most for light polarised perpendicular to its layers.", "The remaining notes are on the crystal's structure and ground state.", "r²SCAN+rVV10 can give a metal moments that are too large, or that the real one lacks, and can choose the wrong order."], "caution": "Some of these results are doubtful; see the notes after them.", "values": {"unscreened_plasma_energy_of_free_electrons_eV": null, "reflectance_percent": null, "colour_CIELAB": null}, "structure": {"cell": {"a": 4.567, "c": 37.383}, "sites": [["Ba", "6c", 0, 0, 0.1131], ["Sr", "3a", 0, 0, 0], ["Zn", "6c", 0, 0, 0.387], ["Ga", "6c", 0, 0, 0.2775]], "relaxed_in": "r²SCAN+rVV10", "starting_structure": "a calculated one from the Alexandria database"}, "ground_state": {"method": "r²SCAN+rVV10", "program": "dft", "energy_above_hull_meV_per_atom": 24, "magnetic_order": "ferromagnetic", "kind_of_order_is_decided_in_this_method": false}, "notes_on_the_results": {"notes": ["The DFT code's run for the spectrum lost most of the crystal's weak moments, so these figures aren't those of its magnetic state. They aren't given as values.", "The free electrons' plasma energy is 2.59 eV (2.7 across c and 2.3 along c). The plasmon is given for light polarised across c, where the crystal conducts best. That polarisation's ε₁ first rises through zero at 0.74 eV, but with an ε₂ of 35 that is too damped to count as a plasmon. The lowest zero that is sharp, or has little loss, is the plasmon at 9.67 eV.", "The transitions between bands give a mean ε₂ of 38 at 0.5 eV, 33 at 1 eV, 11 at 2 eV, 5.7 at 3 eV and 4.0 at 5 eV. Up to 8 eV, it has a local peak of 7.3 at 3.6 eV. For light polarised across c, their ε₂ is already over 1 at 0.3 eV, the lowest energy that is looked at, so no onset is given. A clear window, in which it stays under 1 just above the plasmon, is looked for only where the plasmon lies under 5 eV.", "At 633 nm (1.96 eV) the mean ε is −7.4 + 12i, so that −ε₁/ε₂ is 0.64, and a flat surface reflects 59%, as a mean over polarisations. By axis, ε is −9.6 + 14i across c and −3.1 + 6.1i along c. By axis it reflects 65% across c and 48% along c, a contrast of 16 points by the unrounded values.", "It reflects 36% at 450 nm, 57% at 550 nm and 61% at 650 nm, with a dip to 32% at 392 nm. In daylight that is a lightness L* of 80, with a* = −5 (red is positive and green negative) and b* = 20 (yellow is positive and blue negative), for a chroma of 20.", "An opaque piece absorbs 43% of sunlight (AM1.5G), and a free film 10 nm thick, with its ε averaged over directions, would pass 44% of daylight.", "A sphere of it in water, far smaller than the wavelength, has a cross-section for absorption, in μm² for each μm³, of 35 from 400 to 700 nm and 6.2 from 700 to 1350 nm, as means over photon energy. Between 0.5 and 5 eV its most prominent peak is at 2.60 eV, where it is 53 and ε is −2.9 + 4.8i for the polarisation that absorbs most. By 5 eV it has risen further, to 116. The sphere's plasmon needs ε₁ near −3.5 and a small ε₂.", "From 800 to 2500 nm the transitions between bands give a mean ε₂ of 30. Within that range their ε₂ is 38 at 0.5 eV, 37 at 0.75 eV, 33 at 1 eV, 23 at 1.25 eV and 24 at 1.5 eV.", "From 3.41 eV to 4.78 eV, ε₁ is negative for one polarisation and positive for another, and that is the widest of several such stretches. But to count as hyperbolic it has to be larger in size than ε₂ in both, and no such range is 0.05 eV wide. Within that stretch it comes nearest at 4.20 eV, where ε is −2.2 + 5.9i across c and 1.0 + 4.8i along c.", "The remaining notes are on the crystal's structure and ground state.", "The magnetic order is undecided, since no order with opposed spins was tried."]}, "run_times": {"this_property": ["r²SCAN+rVV10 single point with independent-particle optics (7 atoms, 432 k-points, 76 empty bands, k·p interpolation between the k-points, spin-polarised): 8.6 min on 16 vCPUs (AMD EPYC)."]}}